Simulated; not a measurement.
{"formula": "Ba2LaAlS5", "space_group": "Cmc2_1", "property": "orbital make-up of the electronic states", "method": {"name": "r²SCAN+rVV10, with Löwdin's projections of the states", "program": "our DFT code", "known_error": "In our tests on 61 crystals, our DFT code and VASP agreed within 0.05 eV on a centre and 1 point on a share nine times in ten, but another choice of orbitals often changes a share by 10 to 60% of itself, and typically moves a centre by 0.1 eV, or by 0.3 for an early metal's d and 0.7 for a metal's p."}, "notes": ["Our DFT code projects the states on free atoms' orbitals, made orthogonal by Löwdin's method, and our own script averages over energy, so counts and shares are approximate.", "A shell's centre is the mean energy of the middle 80% of its filled states, over all its element's atoms, and its marks are the means around their 10% and 90% points. Its count includes its share of the bonds, so a formally empty shell has one too.", "Energies are from the valence-band top, and states are counted down to −12 eV, or −17 for Ba 5p, La 5d, Al 3p and S 3p. A shell may have gaps between its marks, so its centre is a mean and needn't be a level. Weight in a distant band can pull a mark far out, and the centre too.", "The shares of the highest filled and the lowest empty state are means over any states that are degenerate with them. Those within 0.3 eV can differ, since a flatter band nearby can outweigh that state.", "The rest of the states lies in shells that aren't named, such as most elements' outer s, or in no orbital, as between the atoms. Most metals' empty p shells aren't projected on, so their neighbours' counts and shares take in part of that weight.", "The empty d shell of Ba is projected on for the shares, and not for the counts.", "The d shells of Ba and La are wide enough to take in part of the neighbours' states, so their weight in the filled states can be too high.", "The f shell of La is empty in the free atom, so its count is mixed in from other states, and its weight in the filled states depends much on the projection.", "These states are calculated without spin–orbit coupling, which would split Ba 5p.", "The remaining notes are on the crystal's structure and ground state.", "The gap in r²SCAN+rVV10 is typically 20 to 30% too narrow, by our tests."], "structure": {"cell": {"a": 4.134, "b": 18.128, "c": 13.079}, "sites": [["Ba", "4a", 0, 0.1143, 0], ["Ba", "4a", 0, 0.1282, 0.3484], ["La", "4a", 0, 0.1989, 0.6514], ["Al", "4a", 0, 0.4487, 0.2668], ["S", "4a", 0, 0.0317, 0.6791], ["S", "4a", 0, 0.2954, 0.0054], ["S", "4a", 0, 0.3263, 0.3079], ["S", "4a", 0, 0.35, 0.6723], ["S", "4a", 0, 0.4938, 0.9145]], "relaxed_in": "r²SCAN+rVV10", "starting_structure": "a calculated one from the Alexandria database"}, "values": {"filled_shells": {"Ba 5p": {"electrons_per_atom": 6.0, "centre_eV": -11.53, "lower_mark_eV": -12.3, "upper_mark_eV": -10.3}, "La 5d": {"electrons_per_atom": 1.8, "centre_eV": null, "lower_mark_eV": null, "upper_mark_eV": -0.7}, "La 4f": {"electrons_per_atom": 0.2, "centre_eV": -0.8, "lower_mark_eV": -4.1, "upper_mark_eV": -0.3}, "Al 3p": {"electrons_per_atom": 1.7, "centre_eV": null, "lower_mark_eV": null, "upper_mark_eV": -2.0}, "S 3p": {"electrons_per_atom": 5.0, "centre_eV": -1.34, "lower_mark_eV": -3.3, "upper_mark_eV": -0.4}}, "shares_within_0.3_eV_of_the_valence_band_top_percent": {"S 3p": 89, "Ba 5d": 3, "La 4f": 2, "La 5d": 2, "the rest": 3}, "shares_within_0.3_eV_of_the_conduction_band_bottom_percent": {"La 5d": 34, "Ba 5d": 34, "Al 3p": 9, "S 3p": 7, "La 4f": 2, "the rest": 14}, "shares_of_the_highest_filled_state_percent": {"S 3p": 91, "La 4f": 3, "La 5d": 2, "Ba 5d": 2, "the rest": 2}, "shares_of_the_lowest_empty_state_percent": {"Ba 5d": 45, "La 5d": 36, "Al 3p": 5, "S 3p": 5, "the rest": 9}}, "ground_state": {"method": "r²SCAN+rVV10", "program": "our DFT code", "energy_above_hull_meV_per_atom": 45, "magnetic_order": "none"}, "notes_on_the_results": {"notes": ["Part of La 5d lies far down, among the s bands, which pull its lower mark down to −11.1 eV, and can pull its centre too, which comes out at −2.74 eV, so neither is given as a value.", "Part of Al 3p lies far down, among the s bands, which pull its lower mark down to −12.2 eV, and can pull its centre too, which comes out at −6.00 eV, so neither is given as a value.", "The highest energy at which Ba 5p holds most of the states is −11.11 eV, and the next band begins 0.05 eV above that."]}, "run_times": {"this_property": ["Our DFT code, r²SCAN+rVV10 single point with density of states, 2 runs (18 atoms, 108 k-points, 980-point k-mesh for the density of states): 1.9 to 2.0 min each on 16 vCPUs (AMD EPYC).", "Of these, the runs added for the analysis of the shells (methods run: r²SCAN+rVV10) used 31 vCPU-minutes.", "Of these, the runs added for the analysis of the band edges (methods run: r²SCAN+rVV10) used 31 vCPU-minutes.", "A calculation may also rest on runs that weren't added for it."]}}